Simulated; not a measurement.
{"series": "an adatom's exchange into the top layer, as the crystal changes (dopant: Sn; its sublattice: cation sites; face: (110); cover: none)", "what_changes": "the crystal", "about": "These values are gathered from the members' own records, and the series may have further members that aren't given here. A pair of members is compared in the methods that have both. The methods disagree on it if two put it in opposite orders, each by more than any stated margin, and it's otherwise too close to tell if one is within that margin. Signs are counted likewise. A percentage is null where the mean size is within the margin. Agreement between methods doesn't show that they're right.", "quantities": [{"quantity": "the barrier from the lowest earlier minimum on the surface to the saddle, in eV", "methods_and_checks": ["Plane-wave PAW DFT on slabs in the DFT code, with no zero-point terms. A learned potential proposed the structures, r²SCAN+rVV10 converged them, and any other method is a single point on those. This sort of step hasn't been checked against measurements. Where 17 of our saddles' energies from the gas were set against experiments, mostly for small molecules on silicon and metals, r²SCAN+rVV10 was off by 0.38 eV on average (70% of their mean size), and too low in 16. On the same structures the error was 0.30 eV (55%) in rev-vdW-DF2, 0.28 eV (51%) in RPBE. RPBE has no dispersion term, so can put a state that dispersion binds, as it does a large adsorbed molecule, far too high. The methods' agreement is therefore also counted without it."], "members": [{"member": "AlAs", "note": "Its own record lists a doubt. ", "r²SCAN+rVV10": 1.63, "HSE06-D3(BJ)": 1.61, "rev-vdW-DF2": 1.43, "RPBE": 1.39}, {"member": "GaAs", "r²SCAN+rVV10": 1.23, "HSE06-D3(BJ)": 1.24, "rev-vdW-DF2": 0.99, "RPBE": 0.95}, {"member": "GaSb", "r²SCAN+rVV10": 1.05, "HSE06-D3(BJ)": 0.99, "rev-vdW-DF2": 0.85, "RPBE": 0.95}, {"member": "InAs", "r²SCAN+rVV10": 0.86, "HSE06-D3(BJ)": 0.82, "rev-vdW-DF2": 0.87, "RPBE": 0.82}], "agreement": {"margin": 0.03, "all methods but RPBE": {"on_each_member's_sign": {"agree": 4, "disagree": 0}, "on_each_pair's_order": {"agree": 5, "disagree": 0, "too_close_to_tell": 1}}, "all methods": {"on_each_member's_sign": {"agree": 4, "disagree": 0}, "on_each_pair's_order": {"agree": 4, "disagree": 0, "too_close_to_tell": 2}}, "HSE06-D3(BJ) against r²SCAN+rVV10": {"on_each_member's_sign": {"agree": 4, "disagree": 0}, "on_each_pair's_order": {"agree": 6, "disagree": 0}, "mean_difference": -0.0275, "mean_absolute_difference_as_percent_of_the_mean_size": 2.7, "mean_absolute_difference_in_changes_between_members_as_percent_of_their_mean_size": 9.2}, "rev-vdW-DF2 against r²SCAN+rVV10": {"on_each_member's_sign": {"agree": 4, "disagree": 0}, "on_each_pair's_order": {"agree": 5, "disagree": 0, "too_close_to_tell": 1}, "mean_difference": -0.158, "mean_absolute_difference_as_percent_of_the_mean_size": 13.6, "mean_absolute_difference_in_changes_between_members_as_percent_of_their_mean_size": 30.1}, "RPBE against r²SCAN+rVV10": {"on_each_member's_sign": {"agree": 4, "disagree": 0}, "on_each_pair's_order": {"agree": 5, "disagree": 0, "too_close_to_tell": 1}, "mean_difference": -0.165, "mean_absolute_difference_as_percent_of_the_mean_size": 13.8, "mean_absolute_difference_in_changes_between_members_as_percent_of_their_mean_size": 34.5}}}, {"quantity": "the largest rise on the whole way from the reactants to the products, any desorption included, in eV", "methods_and_checks": ["Plane-wave PAW DFT on slabs in the DFT code, with no zero-point terms. A learned potential proposed the structures, r²SCAN+rVV10 converged them, and any other method is a single point on those. This sort of step hasn't been checked against measurements. Where 17 of our saddles' energies from the gas were set against experiments, mostly for small molecules on silicon and metals, r²SCAN+rVV10 was off by 0.38 eV on average (70% of their mean size), and too low in 16. On the same structures the error was 0.30 eV (55%) in rev-vdW-DF2, 0.28 eV (51%) in RPBE. RPBE has no dispersion term, so can put a state that dispersion binds, as it does a large adsorbed molecule, far too high. The methods' agreement is therefore also counted without it."], "members": [{"member": "AlAs", "note": "Its own record lists a doubt. ", "r²SCAN+rVV10": 1.63, "HSE06-D3(BJ)": 1.61, "rev-vdW-DF2": 1.43, "RPBE": 1.39}, {"member": "GaAs", "r²SCAN+rVV10": 1.23, "HSE06-D3(BJ)": 1.24, "rev-vdW-DF2": 0.99, "RPBE": 0.95}, {"member": "GaSb", "r²SCAN+rVV10": 1.05, "HSE06-D3(BJ)": 0.99, "rev-vdW-DF2": 0.85, "RPBE": 0.95}, {"member": "InAs", "r²SCAN+rVV10": 0.86, "HSE06-D3(BJ)": 0.82, "rev-vdW-DF2": 0.87, "RPBE": 0.82}], "agreement": {"margin": 0.03, "all methods but RPBE": {"on_each_member's_sign": {"agree": 4, "disagree": 0}, "on_each_pair's_order": {"agree": 5, "disagree": 0, "too_close_to_tell": 1}}, "all methods": {"on_each_member's_sign": {"agree": 4, "disagree": 0}, "on_each_pair's_order": {"agree": 4, "disagree": 0, "too_close_to_tell": 2}}, "HSE06-D3(BJ) against r²SCAN+rVV10": {"on_each_member's_sign": {"agree": 4, "disagree": 0}, "on_each_pair's_order": {"agree": 6, "disagree": 0}, "mean_difference": -0.0275, "mean_absolute_difference_as_percent_of_the_mean_size": 2.7, "mean_absolute_difference_in_changes_between_members_as_percent_of_their_mean_size": 9.2}, "rev-vdW-DF2 against r²SCAN+rVV10": {"on_each_member's_sign": {"agree": 4, "disagree": 0}, "on_each_pair's_order": {"agree": 5, "disagree": 0, "too_close_to_tell": 1}, "mean_difference": -0.158, "mean_absolute_difference_as_percent_of_the_mean_size": 13.6, "mean_absolute_difference_in_changes_between_members_as_percent_of_their_mean_size": 30.1}, "RPBE against r²SCAN+rVV10": {"on_each_member's_sign": {"agree": 4, "disagree": 0}, "on_each_pair's_order": {"agree": 5, "disagree": 0, "too_close_to_tell": 1}, "mean_difference": -0.165, "mean_absolute_difference_as_percent_of_the_mean_size": 13.8, "mean_absolute_difference_in_changes_between_members_as_percent_of_their_mean_size": 34.5}}}, {"quantity": "the reaction energy, in eV", "methods_and_checks": ["Plane-wave PAW DFT on slabs in the DFT code, with no zero-point terms. A learned potential proposed the structures, r²SCAN+rVV10 converged them, and any other method is a single point on those. This sort of step hasn't been checked against measurements. Where 17 of our saddles' energies from the gas were set against experiments, mostly for small molecules on silicon and metals, r²SCAN+rVV10 was off by 0.38 eV on average (70% of their mean size), and too low in 16. On the same structures the error was 0.30 eV (55%) in rev-vdW-DF2, 0.28 eV (51%) in RPBE. RPBE has no dispersion term, so can put a state that dispersion binds, as it does a large adsorbed molecule, far too high. The methods' agreement is therefore also counted without it."], "members": [{"member": "AlAs", "note": "Its own record lists a doubt. ", "r²SCAN+rVV10": 0.4, "HSE06-D3(BJ)": 0.29, "rev-vdW-DF2": 0.29, "RPBE": 0.33}, {"member": "GaAs", "note": "In RPBE another of its products lies lower. ", "r²SCAN+rVV10": -0.02, "HSE06-D3(BJ)": -0.11, "rev-vdW-DF2": -0.14, "RPBE": -0.12}, {"member": "GaSb", "r²SCAN+rVV10": -0.1, "HSE06-D3(BJ)": -0.13, "rev-vdW-DF2": -0.19, "RPBE": -0.16}, {"member": "InAs", "r²SCAN+rVV10": -0.43, "HSE06-D3(BJ)": -0.5, "rev-vdW-DF2": -0.54, "RPBE": -0.64}], "agreement": {"margin": 0.03, "all methods but RPBE": {"on_each_member's_sign": {"agree": 3, "disagree": 0, "too_close_to_tell": 1}, "on_each_pair's_order": {"agree": 5, "disagree": 0, "too_close_to_tell": 1}}, "all methods": {"on_each_member's_sign": {"agree": 3, "disagree": 0, "too_close_to_tell": 1}, "on_each_pair's_order": {"agree": 5, "disagree": 0, "too_close_to_tell": 1}}, "HSE06-D3(BJ) against r²SCAN+rVV10": {"on_each_member's_sign": {"agree": 3, "disagree": 0, "too_close_to_tell": 1}, "on_each_pair's_order": {"agree": 5, "disagree": 0, "too_close_to_tell": 1}, "mean_difference": -0.075, "mean_absolute_difference_as_percent_of_the_mean_size": 31.6, "mean_absolute_difference_in_changes_between_members_as_percent_of_their_mean_size": 10.1}, "rev-vdW-DF2 against r²SCAN+rVV10": {"on_each_member's_sign": {"agree": 3, "disagree": 0, "too_close_to_tell": 1}, "on_each_pair's_order": {"agree": 6, "disagree": 0}, "mean_difference": -0.108, "mean_absolute_difference_as_percent_of_the_mean_size": 45.3, "mean_absolute_difference_in_changes_between_members_as_percent_of_their_mean_size": 3.5}, "RPBE against r²SCAN+rVV10": {"on_each_member's_sign": {"agree": 3, "disagree": 0, "too_close_to_tell": 1}, "on_each_pair's_order": {"agree": 6, "disagree": 0}, "mean_difference": -0.11, "mean_absolute_difference_as_percent_of_the_mean_size": 46.3, "mean_absolute_difference_in_changes_between_members_as_percent_of_their_mean_size": 18.7}}}]}